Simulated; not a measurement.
{"formula": "Sc2Hf4Sn3N3", "space_group": "C2/c", "property": "Bader charges", "method": {"name": "r²SCAN, with Bader's analysis of the density", "program": "our DFT code", "known_error": "In our tests on over 100 crystals, our DFT code's and VASP's mean charges of an element differed by 0.01 e in the median, and by about 0.3 e at most, in perchlorates, where our DFT code's match a calculation with all the electrons."}, "notes": ["A Bader charge is not an oxidation state: in a salt it's usually smaller, and in an alloy it also counts how the atoms share the space.", "Our own script averages the atoms' charges, and gives any maximum of the density on a bond between two like atoms of a non-metal or metalloid to those atoms.", "Electrons between the atoms, as in an electride, count as an atom's unless the density has a maximum there.", "The values leave out spin–orbit coupling."], "structure": {"cell": {"a": 9.822, "b": 5.675, "c": 14.737, "beta": 102.84}, "sites": [["Sc", "8f", 0.0529, 0.0815, 0.9141], ["Hf", "8f", 0.1113, 0.413, 0.0841], ["Hf", "8f", 0.2239, 0.4181, 0.4158], ["Sn", "4e", 0, 0.5815, 0.25], ["Sn", "8f", 0.1678, 0.0842, 0.2507], ["N", "4c", 0.25, 0.25, 0], ["N", "8f", 0.0843, 0.2528, 0.5]], "relaxed_in": "r²SCAN", "starting_structure": "a calculated one from the Open Quantum Materials Database"}, "values": {"mean_charges_e": {"Sc": 1.53, "Hf": 1.54, "Sn": -1.06, "N": -2.02}, "mean_basin_volumes_Å3": {"Sc": 10.5, "Hf": 14.4, "Sn": 27.5, "N": 13.0}}, "ground_state": {"method": "r²SCAN", "program": "our DFT code", "energy_above_hull_meV_per_atom": 64, "magnetic_order": "none"}, "run_times": {"this_property": ["Our DFT code, r²SCAN single point with Bader charges (24 atoms, 243 k-points): 69 s on 16 vCPUs (Intel Xeon)."]}}